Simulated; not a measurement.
{"formula": "FeNiPt3", "space_group": "C2/c", "property": "magnetic ground state among collinear orders", "method": {"name": "r²SCAN", "program": "dft", "known_error": "On metals of V to Ni other than oxides and halides in our tests, it told rightly whether a magnet has a net moment or is an antiferromagnet in 82 of 96, made strong magnets' net moments 14% too large on average, and gave moments to 13 of 22 that have no magnetic order. Its competing phases and elements may have used any of our builds. Put on one zero, their energies agreed within 0.13 meV per atom in nine of ten, but about one magnetic run in fifty ended in another state."}, "notes": ["The moments are spins alone, and a site's is that within a sphere whose radius is about 0.4 of its atom's shortest bond.", "A label such as Pt1 counts that element's sites, in the structure's order.", "The values with spin–orbit coupling rest on a further run, with no atom moved and the spins started along c. All the others leave it out.", "Moments that are too large can reverse the polarisation's sign, as they do in iron.", "r²SCAN puts the magnetic metals Cr, Fe and Co too low in energy beside many of their compounds, so one that has been made can seem unstable, most of all where that element is among its competing phases.", "In our tests r²SCAN made most magnetic metals' net moments too large, a few by over half. A weak moment can be several times too large, and even a large one may not be real."], "caution": "Some of these results are doubtful; see the notes after them.", "values": {"magnetic_order": "ferromagnetic", "kind_of_order_is_decided_in_this_method": true, "net_moment_μB_per_formula_unit": 5.25, "magnetisation_T": 0.88, "site_moments_μB": {"Fe": 3.41, "Ni": 0.95, "Pt1": 0.38, "Pt2": 0.41, "Pt3": 0.32}, "spin_polarisation_at_fermi_level_percent": -53, "with_spin_orbit": {"sizes_of_spin_moments_μB": {"Fe": 3.4, "Ni": 0.91, "Pt": 0.35}, "net_spin_moment_μB_per_formula_unit": 5.14}, "without_it_on_the_same_k_points": {"sizes_of_spin_moments_μB": {"Fe": 3.41, "Ni": 0.94, "Pt": 0.37}, "net_spin_moment_μB_per_formula_unit": 5.22}, "list_of_orders": [{"order": "parallel spins", "energy_meV_per_magnetic_atom": 0}, {"order": "spins opposed in none of the Fe–Fe pairs at 3.86 Å, none at 4.57 Å and all at 4.80 Å", "energy_meV_per_magnetic_atom": 28}, {"order": "spins opposed in 1/4 of the Fe–Fe pairs at 3.86 Å, 3/8 at 4.57 Å and 1/4 at 4.80 Å", "energy_meV_per_magnetic_atom": 50}, {"order": "spins opposed in all of the Fe–Fe pairs at 3.86 Å, half at 4.57 Å and none at 4.80 Å", "energy_meV_per_magnetic_atom": 57}]}, "structure": {"cell": {"a": 4.592, "b": 13.866, "c": 4.573, "beta": 106.62}, "sites": [["Fe", "4e", 0, 0.152, 0.25], ["Ni", "4e", 0, 0.3502, 0.25], ["Pt", "4e", 0, 0.5551, 0.25], ["Pt", "4e", 0, 0.7477, 0.25], ["Pt", "4e", 0, 0.9422, 0.25]], "relaxed_in": "r²SCAN", "starting_structure": "a calculated one from the Alexandria database"}, "ground_state": {"method": "r²SCAN", "program": "dft", "energy_above_hull_meV_per_atom": 52}, "notes_on_the_results": {"notes": ["By their coarse meshes of k-points, the list's energies can be several meV off.", "The polarisation is averaged over about 0.1 eV, and is negative since it favours the minority spin.", "This is the lowest state found from 13 collinear starts. The list's distances and energies, per Fe or Ni atom, are from rougher runs with fewer k-points, on the structure relaxed from parallel spins. With the two compared states relaxed and with the full k-points, the best other state lies 27 meV per Fe or Ni atom higher. The list leaves out further states, from +62 up."]}}